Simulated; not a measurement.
{"step": "Mo(N(CH3)2)2(NH3)* → Mo(N(CH3)2)2* + NH3*", "face": "β-Mo₂N(001)", "about": "Part of a network of reactions for the thermal atomic layer deposition of Mo2N on itself. The slab was cut from the crystal at rev-vdW-DF2's lattice (a = 4.244, c = 7.987 Å), and is 10.3 Å thick, with its lowest 67% of atoms held and Mo and N outermost. In rev-vdW-DF2 it had the lowest surface energy of 12 endings with the film's own formula, of 8 low-index faces that aren't polar, each in its smallest cell. In rev-vdW-DF2's tests of this slab with Cl, CO and an adatom, a finer k-mesh than the energies' moved an energy of adsorption by up to 0.03 eV (1.3%), a wider cell (where the site was the same) by 0.01 eV (0.4%), and more held layers by 0.01 eV (0.6%), where the percentages are of those energies' mean size. In rev-vdW-DF2 3.5% of the bulk crystal's phonon modes are imaginary, down to 125i cm⁻¹, so it may distort, though this slab didn't. By that functional's static energies this ending would take up more N wherever the film is stable, so a lone fragment here binds to a face that would probably be partly covered. Vibrations are taken on a rigid slab, so by the reduced mass the stretch of a bond to one of its N, other than H's, can be a quarter or more too low. The film is taken to be this form of the crystal, though it may grow in another, or be amorphous.", "method": "Plane-wave PAW DFT in our DFT code. rev-vdW-DF2 made the structures and vibrations, from starts that learned potentials proposed, and r²SCAN+rVV10, optB88-vdW and RPBE are single points on those structures. optB88-vdW is close kin to rev-vdW-DF2, so their agreement shows little, and RPBE has no dispersion, so it binds large fragments too weakly. A star marks what is adsorbed. Each fragment is alone in its cell on a clean face, where a film that grows is crowded and rough. Energies are electronic, with no zero-point energy unless they say so. The slab is Mo72N36, with its lowest 72 atoms held, in a cell of 1.08 nm² by 27.5 Å, with a dipole correction. Its k-mesh is 2×2 shifted for structures and 3×3 shifted for energies, which are extrapolated from a Gaussian smearing of 0.2 eV. Each energy had a search for lower electronic states. rev-vdW-DF2's also tested for a magnet, and the other methods have spin only where it found one. Wavenumbers are with the slab held still, so by the reduced mass the stretch of a bond to one of its atoms is too low, by up to about half where that atom is much the lighter. Reactants and products are each at their lowest found, and apart, from runs that aren't among those timed here. Atoms count as bonded within 1.22 times the sum of their covalent radii plus 0.1 Å, and hollows of different stacking aren't told apart.", "search": "The learned potential PET-MAD began 18 scans and 40 guesses with the bonds half made, and refined the lowest, which it also tried at 24 other places. Another learned potential climbed from 32 copies of the lowest tops. DFT tried 3 of the lowest paths, and a lower one may exist. Moves between sites and conformers are taken to be faster than the step. One calculator jumped between all these structures, which is the likely cause of any warning on its trajectory's energy.", "known_errors": ["Against 15 barriers of small molecules on Ru, Rh, Ir and NiAl, derived from measurements (three are those of functionals that match molecular beams, one of them RPBE), the mean absolute error was 0.41 eV (46% of the mean size) in rev-vdW-DF2, 0.50 (55%) in r²SCAN+rVV10, 0.35 (39%) in optB88-vdW and 0.16 (18%) in RPBE. On average rev-vdW-DF2 put the 7 from the gas 0.56 eV (77%) too low, the 5 splittings on the surface 0.29 eV (31%) too low and the 3 recombinations 0.28 eV (22%) too high. In rev-vdW-DF2, 29 differences between them of over 0.2 eV (0.87 on average) were 58% off, and 86% had the right sign. So rev-vdW-DF2 missed our pass mark (0.2 eV and 25%, with differences under 50% off and 85% right in sign). RPBE met it. Trends between faces are barely tested. No measured case had a halogen, a precursor or a large ligand, or was on Mo or a silicide.", "In all 26 whole reactions that were checked against tabulated enthalpies (of metal halides, carbonyls and RuO₄), all four methods put the way from the gaseous precursor to the film too far uphill, by a mean 1.6 to 1.9 eV a molecule (47% to 57% of the mean size). Their spread doesn't show this error, and how it's shared among the steps is unknown.", "A random 162 steps were searched again on PET-MAD alone, about three times as hard and from another seed. In rev-vdW-DF2 its top was over 0.1 eV lower (about 14% of a typical barrier) in 24, and that much higher in 11. Only 10 of the lower ones were converged saddles that lead to the products, and those were at most 0.5 eV lower.", "As a test of the program alone, VASP made r²SCAN+rVV10 single points on the same structures for 1099 steps of smaller fragments without spin. Its barriers differed from our DFT code's by a mean 0.004 eV (0.6% of their mean size), and by at most 0.03."], "outcome": "The top is a saddle that was converged on DFT's forces, with a negative curvature along its mode. DFT relaxations from its two sides gave the structures before and after it. Those could stop at 0.05 eV/Å, so either may be a shelf and no true minimum.", "top_above_the_reactants_eV": {"rev-vdW-DF2": 1.14, "r²SCAN+rVV10": 1.34, "optB88-vdW": 1.11, "RPBE": 0.83, "range": "0.51 eV, 46% of their mean size (0.23 eV without RPBE)"}, "reaction_energy_eV": {"rev-vdW-DF2": -0.11, "r²SCAN+rVV10": -0.04, "optB88-vdW": -0.12, "RPBE": -0.12, "range": "0.08 eV, of values near zero (0.08 eV without RPBE)", "signs": "agree"}, "rates": {"about": "By transition-state theory, at kT/h over the highest in free energy of the top and the two sides, with no tunnelling, diffusion or count of equivalent paths. Where two fragments meet, a constant is per site, and is to be multiplied by both coverages. The adsorbate's atoms vibrate harmonically on a rigid slab, with imaginary modes and those under 50 cm⁻¹ raised to that, which understates the entropy of what is loosely bound.", "°C": [200, 300, 400], "forward": {"rev-vdW-DF2_zero_point_change_to_the_top_eV": -0.09, "rev-vdW-DF2_prefactor_over_the_top_at_300_°C_per_s": "1.5e+15", "log10_rate_constant_per_s": {"rev-vdW-DF2": [3.8, 5.9, 7.4], "r²SCAN+rVV10": [1.7, 4.2, 5.9], "optB88-vdW": [4.1, 6.2, 7.6], "RPBE": [7.2, 8.7, 9.8], "range": [5.5, 4.5, 3.9], "range_without_RPBE": [2.4, 2.0, 1.7]}}, "backward": {"rev-vdW-DF2_zero_point_change_to_the_top_eV": -0.09, "rev-vdW-DF2_prefactor_over_the_top_at_300_°C_per_s": "3.9e+14", "log10_rate_constant_per_s": {"rev-vdW-DF2": [2.1, 4.4, 6.0], "r²SCAN+rVV10": [0.8, 3.3, 5.1], "optB88-vdW": [2.4, 4.6, 6.2], "RPBE": [5.4, 7.1, 8.3], "range": [4.6, 3.8, 3.2], "range_without_RPBE": [1.6, 1.3, 1.1]}}}, "in_rev-vdW-DF2": {"apart": {"Mo(N(CH3)2)2(NH3)*": "Mo to 4 Mo; N to 1 Mo (×2)", "Mo(N(CH3)2)2*": "Mo to 4 Mo; N to 1 Mo (×2)", "NH3*": "N to 1 Mo"}, "along_the_path": {"before": {"eV_against_the_top_on_the_structures_mesh": -1.09, "parting_Mo1–N20_Å": 2.27, "bonded": "Mo to 4 Mo; N to 1 Mo (×2)"}, "top": {"eV_against_the_top_on_the_structures_mesh": 0.0, "parting_Mo1–N20_Å": 4.34, "bonded": "Mo to 4 Mo; N to 1 Mo (×2)"}, "after": {"eV_against_the_top_on_the_structures_mesh": -1.04, "parting_Mo1–N20_Å": 5.22, "bonded": "Mo to 4 Mo; N to 1 Mo (×3)"}}, "at_the_top": {"bonds_to_the_slab_Å": {"Mo1–Mo(s)": [2.56, 2.58, 2.77, 2.77], "N6–Mo(s)": [2.22], "N15–Mo(s)": [2.22]}, "own_bonds_Å": {"Mo1–N6": 2.12, "C2–N6": 1.47, "N6–C7": 1.48, "Mo1–N15": 2.11, "C11–N15": 1.48, "N15–C16": 1.48}, "bader_charge_e": -0.47, "bader_charges_e": {"Mo1": 0.63, "C2": 0.29, "N6": -1.11, "C7": 0.3, "C11": 0.3, "N15": -1.11, "C16": 0.29, "N20": -1.03}, "work_function_eV": {"clean": 4.15, "with_it": 3.43}, "d_band_centre_of_the_bonded_atoms_when_clean_eV": -0.3, "largest_move_of_a_slab_atom_Å": 0.28, "wavenumbers_cm-1": "44i 8 44 46 75 89 99 102 125 135 140 149 167 181 194 223 229 255 263 276 282 289 301 419 437 513 515 895 902 1005 1008 1036 1059 1061 1096 1101 1111 1115 1194 1197 1371 1372 1394 1397 1412 1415 1424 1425 1431 1434 1438 1441 1603 1605 2846 2851 2869 2877 2908 2910 2912 2922 3019 3023 3030 3037 3264 3400 3453", "structure_Å": "Mo1 0.00 0.00 1.55; C2 1.00 -2.61 2.77; H3 0.80 -2.36 3.82; H4 1.78 -3.40 2.76; H5 0.09 -3.02 2.31; N6 1.48 -1.43 2.03; C7 2.67 -0.92 2.74; H8 3.01 0.02 2.30; H9 2.44 -0.75 3.81; H10 3.50 -1.66 2.68; C11 -2.68 0.92 2.73; H12 -3.51 1.66 2.65; H13 -3.02 -0.03 2.30; H14 -2.46 0.78 3.80; N15 -1.48 1.43 2.02; C16 -1.00 2.61 2.76; H17 -1.77 3.41 2.74; H18 -0.06 2.99 2.34; H19 -0.82 2.35 3.83; N20 2.75 2.90 3.26; H21 2.90 3.89 3.48; H22 3.52 2.39 3.70; H23 2.89 2.82 2.24; Mo(s) -1.35 -1.36 -0.15; Mo(s) 1.36 1.36 -0.17; Mo(s) -1.52 1.52 -0.19; Mo(s) 1.53 -1.52 -0.19"}}, "doubts": ["Some of these results are doubtful; see the notes after them."], "notes_on_the_results": {"doubts": ["NH3* had the program's warning on its electronic state: density in vacuum."]}, "run_times": ["a search for a fragment's poses with the learned potential PET-MAD (131 atoms): 1,459 s on 16 vCPUs (AMD EPYC).", "a search for a step's saddles with the learned potential PET-MAD (131 atoms): 2,328 s on 16 vCPUs (Intel Xeon).", "rev-vdW-DF2 search for a saddle and its ends in our DFT code, with the learned potential PET-MAD choosing the steps, 2 runs (131 atoms): 797 to 2,770 s each on 16 vCPUs (AMD EPYC, Intel Xeon).", "rev-vdW-DF2 relaxation of a slab in our DFT code (108 atoms): 56 s on 16 vCPUs (AMD EPYC).", "rev-vdW-DF2 single point on a slab in our DFT code, with a search for lower electronic states, 3 runs (108 to 131 atoms): 31 to 1,487 s each on 16 vCPUs (AMD EPYC, Intel Xeon).", "r²SCAN+rVV10 single point on a slab in our DFT code, with a search for lower electronic states, 2 runs (108 to 131 atoms): 227 to 632 s each on 16 vCPUs (AMD EPYC, Intel Xeon).", "optB88-vdW single point on a slab in our DFT code, with a search for lower electronic states, 2 runs (108 to 131 atoms): 95 to 106 s each on 16 vCPUs (AMD EPYC, Intel Xeon).", "RPBE single point on a slab in our DFT code, with a search for lower electronic states, 2 runs (108 to 131 atoms): 67 to 122 s each on 16 vCPUs (AMD EPYC, Intel Xeon).", "searches for saddles and their ends with a learned potential, and not DFT (131 atoms): 33 s on one shared H100.", "rev-vdW-DF2 force constants of an adsorbate by finite differences in our DFT code, 4 runs (131 atoms): 912 to 2,408 s each on 16 vCPUs (AMD EPYC, Intel Xeon)."]}